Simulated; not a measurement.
{"formula": "La3Au2Ge4", "space_group": "C2/m", "property": "orbital make-up of the electronic states", "method": {"name": "r²SCAN, with Löwdin's projections of the states", "program": "our DFT code", "known_error": "In our tests on 61 crystals, our DFT code and VASP agreed within 0.05 eV on a centre and 1 point on a share nine times in ten, but another choice of orbitals often changes a share by 10 to 60% of itself, and typically moves a centre by 0.1 eV, or by 0.3 for an early metal's d and 0.7 for a metal's p."}, "notes": ["Our DFT code projects the states on free atoms' orbitals, made orthogonal by Löwdin's method, and our own script averages over energy, so counts and shares are approximate.", "A shell's centre is the mean energy of the middle 80% of its filled states, over all its element's atoms, and its marks are the means around their 10% and 90% points. Its count includes its share of the bonds, so a formally empty shell has one too.", "Energies are from the Fermi level, and states are counted down to −12 eV, or −17 for La 5d, Ge 4s and Ge 4p. A shell may have gaps between its marks, so its centre is a mean and needn't be a level. Weight in a distant band can pull a mark far out, and the centre too.", "Densities of states are of both spins, and are converged to about 5%, except beside narrow peaks and in dips. Those at the Fermi level are averaged over about 0.1 eV, so beside a steep edge they take in its tail.", "The rest of the states lies in shells that aren't named, such as most elements' outer s, or in no orbital, as between the atoms. Most metals' empty p shells aren't projected on, so their neighbours' counts and shares take in part of that weight.", "The d shell of La is wide enough to take in part of the neighbours' states, so its weight in the filled states and at the Fermi level can be too high.", "The f shell of La is empty in the free atom, so its count is mixed in from other states, and its weight in the filled states and at the Fermi level depends much on the projection.", "These states are calculated without spin–orbit coupling, which would split Au 5d."], "structure": {"cell": {"a": 11.449, "b": 4.432, "c": 8.654, "beta": 100.92}, "sites": [["La", "2a", 0, 0, 0], ["La", "4i", 0.3366, 0, 0.3305], ["Au", "4i", 0.3841, 0, 0.7164], ["Ge", "4i", 0.0526, 0, 0.3853], ["Ge", "4i", 0.2856, 0, 0.954]], "relaxed_in": "r²SCAN", "starting_structure": "a calculated one from the Alexandria database"}, "values": {"filled_shells": {"La 5d": {"electrons_per_atom": 2.1, "centre_eV": -2.5, "lower_mark_eV": -7.7, "upper_mark_eV": -0.4}, "La 4f": {"electrons_per_atom": 0.2, "centre_eV": -2.0, "lower_mark_eV": -5.9, "upper_mark_eV": -0.3}, "Au 5d": {"electrons_per_atom": 9.5, "centre_eV": -5.37, "lower_mark_eV": -6.3, "upper_mark_eV": -4.2}, "Ge 4s": {"electrons_per_atom": 1.4, "centre_eV": -8.83, "lower_mark_eV": -10.6, "upper_mark_eV": -3.5}, "Ge 4p": {"electrons_per_atom": 2.9, "centre_eV": -2.9, "lower_mark_eV": -6.7, "upper_mark_eV": -0.9}}, "states_at_the_fermi_level_per_eV_per_atom": 0.49, "mean_states_per_eV_per_atom_in_ranges_from_the_fermi_level": {"−1.5 to 0 eV": 0.51, "−0.3 to 0 eV": 0.32, "0 to 0.3 eV": 0.51, "0 to 1.5 eV": 0.53}, "shares_at_the_fermi_level_percent": {"La 5d": 66, "Ge 4p": 15, "La 4f": 5, "Au 5d": 4, "Ge 4s": 2, "the rest": 9}, "states_at_the_fermi_level_per_eV_per_atom_of_its_element": {"La 5d": 0.97, "La 4f": 0.07, "Au 5d": 0.078, "Ge 4s": 0.022, "Ge 4p": 0.16}}, "ground_state": {"method": "r²SCAN", "program": "our DFT code", "energy_above_hull_meV_per_atom": 0, "magnetic_order": "none"}, "notes_on_the_results": {"notes": ["Within 1.5 eV of the Fermi level the density of states, per eV and atom and averaged over about 0.1 eV, is highest (1.19) at the upper end of that range. Within 1.5 eV of the Fermi level it is lowest (0.20) at −0.30 eV."]}, "run_times": {"this_property": ["Our DFT code, r²SCAN single point with density of states (9 atoms, 405 k-points, 2,048-point k-mesh for the density of states): 56 s on 16 vCPUs (AMD EPYC)."]}}